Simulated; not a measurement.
{"formula": "Mn2GaC", "space_group": "P6_3/mmc", "property": "Bader charges", "method": {"name": "r²SCAN, with Bader's analysis of the density", "program": "our DFT code", "known_error": "In our tests on over 100 crystals, our DFT code's and VASP's mean charges of an element differed by 0.01 e in the median, and by about 0.3 e at most, in perchlorates, where our DFT code's match a calculation with all the electrons."}, "notes": ["A Bader charge is not an oxidation state: in a salt it's usually smaller, and in an alloy it also counts how the atoms share the space.", "Our own script averages the atoms' charges, and gives any maximum of the density on a bond between two like atoms of a non-metal or metalloid to those atoms.", "Electrons between the atoms, as in an electride, count as an atom's unless the density has a maximum there.", "The remaining notes are on the crystal's structure and ground state.", "r²SCAN can give a metal moments that are too large, or that the real one lacks, and can choose the wrong order."], "structure": {"cell": {"a": 2.881, "c": 12.56}, "sites": [["Mn", "4f", "1/3", "2/3", 0.5855], ["Ga", "2c", "1/3", "2/3", 0.25], ["C", "2a", 0, 0, 0]], "relaxed_in": "r²SCAN", "starting_structure": "a calculated one, made by putting other elements into a structure from the Materials Project or the Crystallography Open Database and relaxing it with the learned potential PET-OMat"}, "values": {"mean_charges_e": {"Mn": 0.83, "Ga": -0.29, "C": -1.36}, "mean_basin_volumes_Å3": {"Mn": 9.8, "Ga": 16.2, "C": 9.3}}, "ground_state": {"method": "r²SCAN", "program": "our DFT code", "energy_above_hull_meV_per_atom": 0, "magnetic_order": "antiferromagnetic"}, "run_times": {"this_property": ["Our DFT code, r²SCAN single point with Bader charges (8 atoms, 1,156 k-points, spin-polarised): 20 s on 16 vCPUs (AMD EPYC)."]}}